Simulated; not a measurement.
{"formula": "(H3O)C2O2Cl2F·5H2O", "space_group": "P-1", "property": "effective masses", "method": {"name": "r²SCAN+rVV10 without spin–orbit coupling or phonons, as the bare bands' conductivity masses, averaged over each edge's carriers at 300 K", "program": "The DFT code and BoltzTraP2 26.3.1"}, "notes": ["A carrier's mass is the harmonic mean over directions.", "The distance to the next band is the least at one k-point, among the states within 0.1 eV of the edge.", "A density-of-states mass gives the effective density of states at 300 K, and can lie under the conductivity mass where a band isn't parabolic.", "Values are capped at 50 mₑ. A heavier mass is only rough, and the interpolation's noise can make it far too light.", "Coordinates of k are in the reciprocal axes of the conventional cell.", "The remaining notes are on the crystal's structure and ground state.", "In a crystal of molecules, the gap in r²SCAN+rVV10 was typically 35 to 45% narrower than by G₀W₀ in our tests."], "caution": "Some of these results are doubtful; see the notes after them.", "structure": {"cell": {"a": 8.389, "b": 8.762, "c": 8.677, "alpha": 90.42, "beta": 61.37, "gamma": 69.73}, "sites": [["C", "2i", 0.1103, 0.1521, 0.209], ["C", "2i", 0.2048, 0.9612, 0.1969], ["H", "2i", 0.021, 0.5746, 0.2355], ["H", "2i", 0.1449, 0.0497, 0.6906], ["H", "2i", 0.1587, 0.6712, 0.1751], ["H", "2i", 0.2794, 0.1499, 0.6178], ["H", "2i", 0.2908, 0.383, 0.5186], ["H", "2i", 0.2985, 0.3791, 0.6987], ["H", "2i", 0.3032, 0.4438, 0.2509], ["H", "2i", 0.3076, 0.4537, 0.9461], ["H", "2i", 0.3621, 0.9773, 0.7231], ["H", "2i", 0.4801, 0.4606, 0.2537], ["H", "2i", 0.4824, 0.0212, 0.1954], ["H", "2i", 0.5072, 0.1976, 0.2227], ["H", "2i", 0.4958, 0.2944, 0.8124], ["O", "2i", 0.1099, 0.8791, 0.1979], ["O", "2i", 0.1616, 0.558, 0.1684], ["O", "2i", 0.2362, 0.3524, 0.6362], ["O", "2i", 0.2847, 0.0352, 0.626], ["O", "2i", 0.3649, 0.9119, 0.1941], ["O", "2i", 0.4012, 0.3917, 0.2876], ["O", "2i", 0.4056, 0.4046, 0.8175], ["O", "2i", 0.4248, 0.928, 0.81], ["Cl", "2i", 0.0391, 0.7953, 0.8884], ["Cl", "2i", 0.0312, 0.7507, 0.5583], ["F", "2i", 0.2537, 0.2102, 0.1259]], "relaxed_in": "r²SCAN+rVV10", "starting_structure": "a calculated one from the Materials Project"}, "values": {"electron_mass_mₑ": 7.5, "electron_masses_by_direction_mₑ": {"at 8° from c": 3.6, "at 21° from the normal to the bc plane": 11, "at 6° from the normal to the ac plane": 32}, "electron_density_of_states_mass_mₑ": 6.3, "effective_density_of_conduction_states_at_300_K_per_cm3": 3.9e+20, "conduction_bottom_at": "zone-boundary point k = (0, 0, 0.5)", "distance_to_the_next_conduction_band_eV": 0.15, "hole_mass_mₑ": 18, "hole_masses_by_direction_mₑ": {"at 7° from b": 11, "at 10° from [101]": 16, "at 19° from [10−1]": "over 50"}, "hole_density_of_states_mass_mₑ": 14, "effective_density_of_valence_states_at_300_K_per_cm3": 1.3e+21, "valence_top_at": "zone-boundary point k = (0, 0.5, 0)", "distance_to_the_next_valence_band_eV": 0.0}, "ground_state": {"method": "r²SCAN+rVV10", "program": "dft", "energy_above_hull_meV_per_atom": 96, "magnetic_order": "none"}, "notes_on_the_results": {"notes": ["Holes, whose edge lies at the zone-boundary point k = (0, 0.5, 0): 11.0 mₑ at 7° from b, 16.0 at 10° from [101] and 71 at 19° from [10−1], with a harmonic mean of 17.9. Their density-of-states mass, with all bands and valleys, is 13.9 mₑ. At the edge's own wavevector, the next band lies 0.03 eV lower. Among the states within 0.1 eV of the edge, that vertical distance falls to zero.", "HSE06 puts the valence top at zone-boundary point k = (0, 0.5, −0.5), so the holes' masses may differ from these."], "on_the_method": {"known_error": "We have no test on crystals of molecules or on bands as narrow as its electrons' and holes', whose masses depend strongly on the functional, and whose real carriers often hop as small polarons."}}, "run_times": {"this_property": ["r²SCAN+rVV10 single point with band energies, 5 runs (52 atoms, 3×3×3 k-mesh): from 9 s (bands at 1 k-point) to 35 s (bands at 63 k-points) on 16 vCPUs, summing to 2.0 min.", "BoltzTraP2, band interpolation and Boltzmann transport (52 atoms, 7 bands, 325 irreducible k-points): 6 s on 4 vCPUs (AMD EPYC).", "Together these used 33 vCPU-minutes."]}}